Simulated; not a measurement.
{"formula": "Rh2NiGa", "space_group": "P4/mmm", "property": "orbital make-up of the electronic states", "method": {"name": "r²SCAN, with Löwdin's projections of the states", "program": "our DFT code", "known_error": "In our tests on 61 crystals, our DFT code and VASP agreed within 0.05 eV on a centre and 1 point on a share nine times in ten, but another choice of orbitals often changes a share by 10 to 60% of itself, and typically moves a centre by 0.1 eV, or by 0.3 for an early metal's d and 0.7 for a metal's p."}, "notes": ["Our DFT code projects the states on free atoms' orbitals, made orthogonal by Löwdin's method, and our own script averages over energy, so counts and shares are approximate.", "A shell's centre is the mean energy of the middle 80% of its filled states, over all its element's atoms, and its marks are the means around their 10% and 90% points. Its count includes its share of the bonds, so a formally empty shell has one too.", "Energies are from the Fermi level, and states are counted down to −12 eV, or −17 for Ga 4s and Ga 4p. A shell may have gaps between its marks, so its centre is a mean and needn't be a level. Weight in a distant band can pull a mark far out, and the centre too.", "Densities of states are of both spins, and are converged to about 5%, except beside narrow peaks and in dips. Those at the Fermi level are averaged over about 0.1 eV, so beside a steep edge they take in its tail.", "The rest of the states lies in shells that aren't named, such as most elements' outer s, or in no orbital, as between the atoms. Most metals' empty p shells aren't projected on, so their neighbours' counts and shares take in part of that weight.", "The remaining notes are on the crystal's structure and ground state.", "r²SCAN can give a metal moments that are too large, or that the real one lacks, and can choose the wrong order."], "caution": "The crystal's structure or ground state is in some doubt; see the notes after the results.", "structure": {"cell": {"a": 4.177, "c": 2.975}, "sites": [["Rh", "2e", 0, 0.5, 0.5], ["Ni", "1a", 0, 0, 0], ["Ga", "1c", 0.5, 0.5, 0]], "relaxed_in": "r²SCAN", "starting_structure": "a calculated one from the Open Quantum Materials Database"}, "values": {"filled_shells": {"Rh 4d": {"electrons_per_atom": 8.4, "centre_eV": -2.73, "lower_mark_eV": -5.0, "upper_mark_eV": -0.8}, "Ni 3d": {"electrons_per_atom": 8.6, "centre_eV": -2.03, "lower_mark_eV": -4.1, "upper_mark_eV": -0.6}, "Ga 4s": {"electrons_per_atom": 1.1, "centre_eV": -7.59, "lower_mark_eV": -9.4, "upper_mark_eV": -3.0}, "Ga 4p": {"electrons_per_atom": 2.2, "centre_eV": -4.16, "lower_mark_eV": -7.0, "upper_mark_eV": -1.5}}, "states_at_the_fermi_level_per_eV_per_atom": 0.49, "mean_states_per_eV_per_atom_in_ranges_from_the_fermi_level": {"−1.5 to 0 eV": 1.4, "−0.3 to 0 eV": 0.61, "0 to 0.3 eV": 0.51, "0 to 1.5 eV": 0.5}, "shares_at_the_fermi_level_percent": {"Ni 3d": 47, "Rh 4d": 41, "Ga 4p": 4, "Ga 4s": 2, "the rest": 6}, "states_at_the_fermi_level_per_eV_per_atom_of_its_element": {"Rh 4d": 0.41, "Ni 3d": 0.93, "Ga 4s": 0.039, "Ga 4p": 0.073}}, "ground_state": {"method": "r²SCAN", "program": "our DFT code", "energy_above_hull_meV_per_atom": 23, "magnetic_order": "ferromagnetic", "kind_of_order_is_decided_in_this_method": false}, "notes_on_the_results": {"notes": ["Within 1.5 eV of the Fermi level the density of states, per eV and atom and averaged over about 0.1 eV, is highest (2.22) at −1.35 eV. Within 1.5 eV of the Fermi level it is lowest (0.34) at +1.40 eV.", "The remaining notes are on the crystal's structure and ground state.", "The crystal lies 23 meV per atom above another structure of this formula, one from the Materials Project in space group Fm-3m.", "The magnetic order is undecided, since the lowest states are too close to rank with confidence."]}, "run_times": {"this_property": ["Our DFT code, r²SCAN single point with density of states (4 atoms, 972 k-points, 5,632-point k-mesh for the density of states, spin-polarised): 82 s on 4 vCPUs (AMD EPYC)."]}}